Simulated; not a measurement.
{"title": "A matched pair for the selective deposition of Al₂O₃: AlCl₃, with no inhibitor, on Cu(111) and on SiOCH", "precursor": "AlCl₃ [aluminium trichloride]", "series": ["Selective deposition: each precursor, with no inhibitor, on two surfaces. The first is bare Cu(111), and the second is methylated amorphous SiO₂ (a model of SiOCH), with 2.8 Si–CH₃ and 1.4 OH per nm²"], "method": "Plane-wave PAW DFT, on periodic slabs. Learned potentials quenched any glass and proposed the poses and paths, and r²SCAN+rVV10 refined the lowest, so it gives the structures, bond lengths and charges. The other functionals' energies are single points on those structures, with hybrids only where the slab has a gap. A lower pose or path may exist, and only a few sorts of first reaction were searched.", "known_errors": "Such calculations failed our test of whether they predict a measured selectivity. A kinetic rule, which we fixed beforehand, turned their energies into a call of growth on one surface, on the other, or with no selectivity. It was right for 22 of 50 published cases (44%), where always saying “no selectivity” is right for 25. Of the 25 selective cases it got 6 and had 3 backwards, and it called 9 of the other 25 selective. Where all the functionals agreed it was right for 19 of 38. On 24 further cases it got 11, as does that same guess. This tests the slabs, the energies and that rule together, and says nothing of any one energy's accuracy. The simpler comparisons of rates that are given here weren't tested themselves, and neither they nor the methods' agreement should be read as a forecast of whether or where a film grows. Each surface is one small, ideal patch, which is taken to stay as it is. A rate is that of the most reactive site that was found, however scarce, so a face with few such sites can seem as reactive as one with many. Steps, grain boundaries, dirt, later reactions, the precursor's decomposition in the gas and the growth of nuclei are left out, so a ratio of first steps' rates isn't a film's selectivity. This method's transition states missed our check against measurements: r²SCAN+rVV10 put 18 of 19, mostly of small molecules on silicon and metals, lower against the gas than experiments do, and was off by 0.38 eV on average (76% of their mean size, or 3.7 decades in a rate at 250 °C), and rev-vdW-DF2 by 0.30 eV (59%). A second check judged r²SCAN+rVV10's mean errors by pass marks that we fixed beforehand. Its measurements are mostly of small molecules, and its desorptions mostly of weakly bound ones, near 200 K. The 55 free-energy barriers to desorption from metals were 22% off, mostly too high, which passes, but is no better than guessing one value for all (rev-vdW-DF2 was 30% off, mostly too low, and misses). Without Au and Ag r²SCAN+rVV10's error is 32%, which would miss. The 31 on bare oxides and graphite were 18% off, which passes (rev-vdW-DF2 was 29% off, and misses). The 20 prefactors of desorption were 1.5 decades off, mostly too high, which only just passes, but is no better than guessing one value for all. The 16 free-energy barriers to a first reaction on metals were 26% off, mostly too low, which misses (rev-vdW-DF2 was 26% off, mostly too low, and misses). The 14 free-energy barriers to a layer's decomposition on metals were 51% off, mostly too high, which misses, and is no better than guessing one value for all (rev-vdW-DF2 was 50% off, and misses). The worst was four times too high, in a perfect layer that left its fragments no free site, and 3 more layers gave no value. The 10 chances that a precursor reacts at a collision were 4.2 decades off, too high in 8, which misses, and is no better than guessing one value for all (rev-vdW-DF2 was 4.0 decades off, too high in 8, and misses). About half of those references are our estimates from the dose that saturates a face, whereas the calculation is for its best site. The 12 chances that H₂ or CH₄ reacts at a collision with a metal were 1.6 decades off, too high in 12, which passes (rev-vdW-DF2 was 1.0 decades off, too high in 10, and passes). The 43 full layers' densities were 27% off, which misses. On metals the outcome was right for 42 of 43 molecules that react on heating, and 18 of 27 that leave whole, which misses. Another 5 of its slowest cases hadn't ended. No rate was checked for a precursor of Mo, Ru or Hf, on a native oxide, or for any precursor on a layer. The SiOCH slab may not be in its lowest form. ", "definitions": "Energies are electronic ones, in eV, with no zero-point term. A binding energy, a top and a reaction energy count from the surface and the molecule apart, and are negative where they lie lower. A reaction's top is its highest saddle, or what stands in for one, and its products may lie higher still. Its barrier is that top above the whole molecule's bound state, as it's given. No barrier was searched between that state and the gas or a path's start, so the desorption barrier is taken as the binding's size. A reaction's values are those of the site where its path was followed, and its product may lie lower at another. A table of the fastest reaction's rates takes each method's own fastest at each temperature. A star marks what is bound to the surface, and ·H a molecule or ligand that has taken up a hydrogen.", "rates": {"about": "Rates are by transition-state theory, from each named method's energies on r²SCAN+rVV10's structures, with a value for each temperature. The spread is the range of the methods' logarithms. rev-vdW-DF2 and optB88-vdW are close kin, so their agreement shows little. Gases are ideal, with their translation, rigid rotation, symmetry number and spin. Calculated vibrations are r²SCAN+rVV10's harmonic ones, of the whole molecule and of the surface's light atoms that it engages. A small imaginary one counts as real, and any under 50 cm⁻¹ is raised to that. Every site is taken to cover 0.2 nm², to match the calculated one, to ignore its neighbours and to trap each molecule that strikes it while it's empty. Desorption follows from that by detailed balance. “At once” marks a constant over kT/h, about 10¹³ s⁻¹, where this theory fails and no spread is given. A reaction's rate is how fast an unreacted site is converted for good, if that were its only reaction. A product can fall back until its by-product leaves, or until a further step uses it up, which is assumed to take a second. Only the time that a site spends unreacted is counted, so a rate can exceed that step's. The rate includes the wait for a molecule, so it can't exceed the collisions, and methods that all reach that limit may still differ on the barrier. Tunnelling, other conformers and a weakly bound molecule's free gliding are left out, so the spread isn't the whole error. These are single steps on an ideal face, and not rates of growth.", "celsius": [150, 250, 350], "pressures_Pa": {"precursor": 10}}, "surfaces": {"Cu(111)": {"is": "bare Cu(111)", "work_function_eV": {"r²SCAN+rVV10": 4.93}}, "SiOCH": {"is": "methylated amorphous SiO₂ (a model of SiOCH), with 2.8 Si–CH₃ and 1.4 OH per nm²", "note": "This is one patch of 1.5 nm² of one glass, whose sites differ from each other and from other patches'. It has strained small rings, and hollows about 5 Å deep. Its methyls are all on top, where a real low-k film also has them inside, and often pores.", "slab's_band_edges_from_the_vacuum_eV": {"r²SCAN+rVV10": {"highest_filled": -7.73, "lowest_empty": -1.43}, "HSE06-D3(BJ)": {"highest_filled": -8.57, "lowest_empty": -1.24}}}}, "precursor_on_the_clean_surfaces": {"Cu(111)": {"cell": "0.88 nm², 64 atoms before the gas, 4×4 k-points and 510 eV", "whole_molecule": {"held_by": "3 bonds between its Al and the face's Cu and 2 bonds between its Cl and the face's Cu", "shortest_distances_Å": {"its Al to the face's Cu": 2.48, "its Cl to the face's Cu": 2.54}, "its_most_stretched_bond": "Al–Cl, by 6%", "bader_charge_of_the_bound_molecule_e": -0.02, "binding_energy_eV": {"r²SCAN+rVV10": -1.62, "rev-vdW-DF2": -1.23, "optB88-vdW": -1.27, "spread": "0.39 eV (24%)"}, "vibrations": "calculated", "desorption": {"log10_prefactor_per_second_at_250_C": 15.9, "log10_rate_constant_per_second": {"r²SCAN+rVV10": [-2.1, 1.3, 3.7], "rev-vdW-DF2": [2.4, 5.0, 6.8], "optB88-vdW": [2.0, 4.7, 6.5], "spread": [4.5, 3.7, 3.1]}}}, "fastest_reaction_by_r²SCAN+rVV10_at_250_C": {"equation": "AlCl₃ → AlCl₂* + Cl*", "doubts": ["Some of these results are doubtful; see the notes after them."], "sort": "scission of its Al–Cl bond", "lengths_at_its_top_Å": {"Al–Cl, parting": 3.51}, "bader_charge_of_the_gas's_atoms_at_its_end_e": -0.06, "barrier_eV": {"r²SCAN+rVV10": 0.18, "rev-vdW-DF2": 0.21, "optB88-vdW": 0.24, "spread": "0.06 eV (33%)"}, "top_eV": {"r²SCAN+rVV10": -1.44, "rev-vdW-DF2": -1.02, "optB88-vdW": -1.03, "spread": "0.42 eV (29%)"}, "reaction_energy_eV": {"r²SCAN+rVV10": -1.57, "rev-vdW-DF2": -1.11, "optB88-vdW": -1.1, "spread": "0.47 eV (30%)"}, "vibrations": "calculated", "log10_prefactor_per_second_at_250_C": 12.5, "notes_on_the_results": {"doubts": ["By r²SCAN+rVV10 at 250 °C its product mostly falls back, so its rate rests on the assumed further step, and would be higher if that is quicker, as when its parts move apart on the metal or one of them desorbs."]}}, "log10_rate_of_the_fastest_reaction_per_site_per_second": {"r²SCAN+rVV10": [-0.4, -0.3, -0.3], "rev-vdW-DF2": [-1.2, -1.8, -3.3], "optB88-vdW": [-1.8, -2.0, -3.4], "spread": [1.4, 1.7, 3.1]}}, "SiOCH": {"cell": "1.45 nm², 109 atoms before the gas, 1×1 k-points and 540 eV", "whole_molecule": {"held_by": "1 bond between its Al and the face's O", "shortest_distances_Å": {"its Al to the face's O": 1.89}, "bader_charge_of_the_bound_molecule_e": 0.01, "binding_energy_eV": {"r²SCAN+rVV10": -1.45, "rev-vdW-DF2": -1.24, "optB88-vdW": -1.42, "HSE06-D3(BJ)": -1.52, "ωB97M-V": -1.46, "spread": "0.28 eV (19%)"}, "vibrations": "calculated", "desorption": {"log10_prefactor_per_second_at_250_C": 17.0, "log10_rate_constant_per_second": {"r²SCAN+rVV10": [1.1, 4.2, 6.2], "rev-vdW-DF2": [3.6, 6.2, 7.9], "optB88-vdW": [1.4, 4.4, 6.4], "HSE06-D3(BJ)": [0.2, 3.4, 5.6], "ωB97M-V": [1.0, 4.1, 6.1], "spread": [3.4, 2.8, 2.3]}}}, "fastest_reaction_by_r²SCAN+rVV10_at_250_C": {"equation": "O–H* + AlCl₃ → O–AlCl₂* + HCl", "doubts": ["Some of these results are doubtful; see the notes after them."], "sort": "exchange of its Cl with the face's O–H", "lengths_at_its_top_Å": {"O–H, parting": 1.62, "H–Cl, forming": 1.36, "Al–O, forming": 1.73}, "barrier_eV": {"r²SCAN+rVV10": 0.79, "rev-vdW-DF2": 0.67, "optB88-vdW": 0.69, "HSE06-D3(BJ)": 0.81, "ωB97M-V": 0.88, "spread": "0.21 eV (27%)"}, "top_eV": {"r²SCAN+rVV10": -0.66, "rev-vdW-DF2": -0.57, "optB88-vdW": -0.73, "HSE06-D3(BJ)": -0.71, "ωB97M-V": -0.58, "spread": "0.16 eV (24%)"}, "reaction_energy_with_the_by_product_in_the_gas_eV": {"r²SCAN+rVV10": -0.26, "rev-vdW-DF2": -0.23, "optB88-vdW": -0.36, "HSE06-D3(BJ)": -0.33, "ωB97M-V": -0.31, "spread": "0.13 eV (50%)"}, "desorption_barrier_of_the_by_product_eV": {"r²SCAN+rVV10": 0.54, "rev-vdW-DF2": 0.45, "optB88-vdW": 0.49, "HSE06-D3(BJ)": 0.53, "ωB97M-V": 0.45, "spread": "0.09 eV (17%)"}, "vibrations": "calculated", "log10_prefactor_per_second_at_250_C": 12.8, "notes_on_the_results": {"doubts": ["Another proposed path, which might be lower, came to nothing in DFT."]}}, "log10_rate_of_the_fastest_reaction_per_site_per_second": {"r²SCAN+rVV10": [3.4, 4.3, 4.2], "rev-vdW-DF2": [4.3, 4.3, 4.1], "optB88-vdW": [4.2, 4.3, 4.2], "HSE06-D3(BJ)": [3.4, 4.3, 4.2], "ωB97M-V": [3.4, 4.2, 4.1], "spread": [0.9, 0.1, 0.1]}}}, "comparison": {"about": "These are calculated steps on ideal slabs, and no forecast of whether or where a film grows, even where the methods agree. A rule that we built on such steps called 22 of 50 published cases of selective deposition rightly (44%), where always saying “no selectivity” gets 25. What follows comes from the same states as the rates above. The precursor's uptake is how often an empty site gains it for at least a second. Where the bound molecule stays that long, every collision is assumed to count, less any that a calculated saddle before that state turns back. Otherwise it's the collisions times the chance of its likeliest reaction that leaves its central atom there. It has a range where a product can fall back or carry that atom off, or where the whole molecule, if it ignored its neighbours, would fill most sites but leaves within a second, as the further step that uses that state up takes a second or no time. Where r²SCAN+rVV10 has a by-product leave within that second, its calculated exit is the further step, and gives no range.", "log10_of_the_precursor's_uptake_on_Cu(111)_over_that_on_SiOCH": {"r²SCAN+rVV10": [0.0, "-1.7 to 0.0", "-3.8 to 0.1"], "rev-vdW-DF2": ["-3.7 to 0.0", "-6.0 to 0.0", "-7.4 to 0.2"], "optB88-vdW": ["-3.8 to 0.0", "-6.1 to 0.0", "-7.6 to 0.0"], "spread": [3.8, 4.4, 3.8]}, "at_250_C": "By r²SCAN+rVV10, on Cu(111) the precursor is taken up by reacting (AlCl₃ → AlCl₂* + Cl*), at about 10^3 s⁻¹, or at about 10^4 s⁻¹ if the whole molecule, which fills most sites but leaves within a second, is used up at once. On Cu(111) that uptake is an empty site's, but most sites hold the whole molecule, and so react at about 10^0 s⁻¹. On SiOCH the precursor is taken up by reacting (O–H* + AlCl₃ → O–AlCl₂* + HCl), at about 10^4 s⁻¹. Its calculated uptake is left undecided between the two by all 3 methods. It's over 1 s⁻¹ on both by r²SCAN+rVV10."}, "run_times": {"about": "Measured hours of all the calculations that this pair draws on, most of which other records share. A card is a GPU.", "programs": ["dft", "dft", "PET-MAD-S 1.6.0", "simple-dftd3 1.7"], "r²SCAN+rVV10": {"core_hours": 97.19}, "rev-vdW-DF2": {"core_hours": 12.02}, "optB88-vdW": {"core_hours": 10.42}, "HSE06-D3(BJ)": {"core_hours": 5.69}, "ωB97M-V": {"core_hours": 14.21, "card_hours": 0.01}, "searches, and other runs": {"core_hours": 38.44, "card_hours": 0.02}}}